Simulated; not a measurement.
{"formula": "Li3Mn4PaO12", "space_group": "Im-3", "property": "Bader charges", "method": {"name": "r²SCAN+U (U = 1.7 eV on Mn), with Bader's analysis of the density", "program": "our DFT code", "known_error": "In our tests on over 100 crystals, our DFT code's and VASP's mean charges of an element differed by 0.01 e in the median, and by about 0.3 e at most, in perchlorates, where our DFT code's match a calculation with all the electrons."}, "notes": ["A Bader charge is not an oxidation state: in a salt it's usually smaller, and in an alloy it also counts how the atoms share the space.", "Our own script averages the atoms' charges, and gives any maximum of the density on a bond between two like atoms of a non-metal or metalloid to those atoms.", "The values leave out spin–orbit coupling.", "The remaining notes are on the crystal's structure and ground state.", "Few compounds of Pa have been made, so a missing competing phase is likelier than usual.", "In our tests on oxides, the gap in r²SCAN with a U missed measured ones by 0.5 eV on average, and was about as often too wide as too narrow.", "r²SCAN+U can choose the wrong magnetic order, or give one to a crystal that really has none."], "values": {"mean_charges_e": {"Li": 0.91, "Mn": 2.02, "Pa": 2.94, "O": -1.15}, "mean_basin_volumes_Å3": {"Li": 3.2, "Mn": 6.6, "Pa": 13.7, "O": 11.5}}, "structure": {"cell": {"a": 7.215}, "sites": [["Li", "6b", 0, 0.5, 0.5], ["Mn", "8c", 0.25, 0.25, 0.25], ["Pa", "2a", 0, 0, 0], ["O", "24g", 0, 0.1814, 0.2873]], "relaxed_in": "r²SCAN+U (U = 1.7 eV on Mn)", "starting_structure": "a calculated one from the Alexandria database"}, "ground_state": {"method": "r²SCAN+U", "program": "our DFT code", "energy_above_hull_meV_per_atom": 91, "magnetic_order": "ferromagnetic"}, "run_times": {"this_property": ["Our DFT code, r²SCAN+U single point with Bader charges (20 atoms, 6×6×6 k-mesh, spin-polarised): 36 s on 4 vCPUs (Intel Xeon)."]}}